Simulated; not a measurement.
{"formula": "Rb2Mg3NbF12", "space_group": "R-3m", "property": "effective masses", "method": {"name": "r²SCAN without spin–orbit coupling or phonons, as the bare bands' conductivity masses, averaged over each edge's carriers at 300 K", "program": "The DFT code and BoltzTraP2 26.3.1"}, "notes": ["A carrier's mass is the harmonic mean over directions.", "The distance to the next band is the least at one k-point, among the states within 0.1 eV of the edge.", "A density-of-states mass is that of one band with both spins which would hold as many carriers.", "The moments are held in their order, which a real crystal may have lost at 300 K. Another order, even of nearly the same energy, can halve or double a heavy mass.", "Values are capped at 50 mₑ. A heavier mass is only rough, and the interpolation's noise can make it far too light.", "Coordinates of k are in the reciprocal axes of the conventional cell.", "The remaining notes are on the crystal's structure and ground state.", "r²SCAN can choose the wrong magnetic order, or give one to a crystal that really has none."], "caution": "Some of these results are doubtful; see the notes after them.", "structure": {"cell": {"a": 7.288, "c": 18.198}, "sites": [["Rb", "6c", 0, 0, 0.4024], ["Mg", "9d", 0.5, 0, 0.5], ["Nb", "3a", 0, 0, 0], ["F", "18h", 0.1296, 0.8704, 0.182], ["F", "18h", 0.1354, 0.8646, 0.9448]], "relaxed_in": "r²SCAN", "starting_structure": "a calculated one from the Alexandria database"}, "values": {"electron_mass_mₑ": "over 50", "electron_masses_by_direction_mₑ": {"in the ab plane": "over 50", "along c": "over 50"}, "electron_density_of_states_mass_mₑ": 31, "effective_density_of_conduction_states_at_300_K_per_cm3": 4.4e+21, "conduction_bottom_at": "zone-boundary point k = (0, 0.5, 1)", "distance_to_the_next_conduction_band_of_its_spin_eV": 0.0, "distance_to_the_conduction_bottom_of_the_other_spin_eV": 0.42, "hole_mass_mₑ": "over 50", "hole_masses_by_direction_mₑ": {"in the ab plane": "over 50", "along c": "over 50"}, "hole_density_of_states_mass_mₑ": 23, "effective_density_of_valence_states_at_300_K_per_cm3": 2.8e+21, "valence_top_at": "zone-boundary point k = (0, 0.5, 1)", "distance_to_the_next_valence_band_of_its_spin_eV": "over 3", "distance_to_the_valence_top_of_the_other_spin_eV": "over 3"}, "ground_state": {"method": "r²SCAN", "program": "dft", "energy_above_hull_meV_per_atom": 59, "magnetic_order": "ferromagnetic", "kind_of_order_is_decided_in_this_method": false}, "notes_on_the_results": {"notes": ["Electrons, whose edge lies at the zone-boundary point k = (0, 0.5, 1): 310 mₑ in the ab plane and 510 along c, with a harmonic mean of 350. Their density-of-states mass, that of one band with both spins which would hold as many carriers as all their valleys do, is 31.1 mₑ. At the edge's own wavevector, the next band of its spin lies 0.03 eV higher. Among the states within 0.1 eV of the edge, that vertical distance falls to zero. The other spin's edge lies about 0.42 eV higher.", "Holes, whose edge lies at the zone-boundary point k = (0, 0.5, 1): 230 mₑ in the ab plane and 460 along c, with a harmonic mean of 280. Their density-of-states mass, that of one band with both spins which would hold as many carriers as all their valleys do, is 23.0 mₑ. At the edge's own wavevector, the next band of its spin lies 3.53 eV lower. Among the states within 0.1 eV of the edge, that vertical distance falls to about 3.45 eV. The other spin's edge lies about 3.45 eV lower.", "The gap of these bands, 1.10 eV, is well under HSE06's, 2.62, so their edges may be other states than the real ones, or have other shapes.", "The remaining notes are on the crystal's structure and ground state.", "The magnetic order is undecided, since the lowest states are too close to rank with confidence. The spins lie 7.3 Å or more apart and hardly couple, so they would be paramagnetic at all but the lowest temperatures.", "Without a U, the gap in r²SCAN of a compound with moments on an open d shell can be several times too narrow."], "on_the_method": {"known_error": "We have no test on magnets or on bands as narrow as its electrons' and holes', whose masses depend strongly on the functional, and whose real carriers often hop as small polarons."}}, "run_times": {"this_property": ["r²SCAN single point with band energies, 5 runs (18 atoms, 200 k-points, spin-polarised): from 9 s (bands at 36 k-points) to 74 s (bands at 320 k-points) on 16 vCPUs, summing to 3.0 min.", "BoltzTraP2, band interpolation and Boltzmann transport (18 atoms, 5 bands, 32 irreducible k-points): 5 s on 4 vCPUs (Intel Xeon).", "Together these used 49 vCPU-minutes."]}}